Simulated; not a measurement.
{"formula": "MgHg2S3", "space_group": "Cmc2_1", "property": "point defect", "of": {"defect": "Mg on Hg's site"}, "method": {"name": "r²SCAN+rVV10 supercell at one k-point, searched from several starting structures in PBEsol, corrected for its size, and set against HSE06's band edges", "program": "VASP 6.6.1, with our DFT code for the band edges and the permittivity, and pydefect 0.10.1 for the correction"}, "notes": ["Charges from +2 to −2 were calculated, in a supercell of 48 atoms whose images lie 9.8 Å apart. There, at one mean-value k-point, away from Γ, VASP relaxed 16 defect structures with PBEsol, and then, with r²SCAN+rVV10, the best at each charge that the defect held. A relaxation stops, often at its first step in the second functional, once it is predicted to gain under 4 meV more in the first or 8 meV in the second, and that gain is counted. One that runs out of steps may have up to 50 meV left. The size correction (after Kumagai and Oba) uses a static permittivity of 12.3 to 14.3 by axis.", "An electron that might trap itself beside it wasn't sought. Only the nearest neighbours are listed, so longer bonds may be left out.", "The remaining notes are on the crystal's structure and ground state.", "Without spin–orbit coupling, a narrow gap in r²SCAN+rVV10 of a compound of Sb, Te, Hg or Tl can be too wide as well as too narrow."], "caution": "Some of these results are doubtful; see the notes after them.", "values": {"host_band_gap_eV": 1.75, "stable_charges": [0], "transition_levels": [], "formation_energy_with_fermi_level_at_valence_band_top_eV": {"+2": 0.57, "0": -0.03}, "formation_energy_with_fermi_level_in_mid_gap_eV": -0.03, "growth_for_these_energies": {"favours_the_defect": "most", "chemical_potentials_from_elements_at_0_K_eV": {"Mg": -2.92, "Hg": 0.0}, "in_equilibrium_with": ["the phases into which the crystal would decompose, in its place", "solid HgS from the Materials Project", "solid MgS from the Materials Project"]}}, "structure": {"cell": {"a": 12.297, "b": 7.113, "c": 6.719}, "sites": [["Mg", "4a", 0, 0.1656, 0], ["Hg", "8b", 0.1652, 0.3282, 0.4989], ["S", "4a", 0, 0.1514, 0.3625], ["S", "8b", 0.1608, 0.3306, 0.8799]], "relaxed_in": "r²SCAN+rVV10", "starting_structure": "a calculated one from the Alexandria database"}, "ground_state": {"method": "r²SCAN+rVV10", "program": "our DFT code", "energy_above_hull_meV_per_atom": 53, "magnetic_order": "none"}, "notes_on_the_results": {"notes": ["Aligned by the mean electrostatic potential, HSE06's valence-band top lies 0.37 eV below r²SCAN+rVV10's, and its conduction-band bottom 0.25 eV above r²SCAN+rVV10's, whose gap is 1.13 eV with the supercell's settings. These values leave out spin–orbit coupling, which narrows the ground state's gap by 0.03 eV. Unless it is said below, a deep level stays put while those edges move, so its depth changes by that edge's shift.", "The defect is neutral at every Fermi level, with no level in the gap. No positive state was found to be stable in the gap (though the crossing (+2/0) lies only 0.30 eV inside the valence band).", "At a charge of 0, it has 4 S at 2.45 Å, where Hg had 4 S at 2.56 Å.", "At a charge of +2 it or the atoms near it can rearrange, but the best such structure that was found misses being stable by 0.60 eV where it comes nearest: it has 4 S at 2.36 to 2.48 Å, where Hg had 4 S at 2.56 Å, and lies 0.4 Å off the site, and 2 S atoms have moved 1.0 to 1.2 Å off their sites, and two S have formed a bond of 2.13 Å.", "These energies put the crystal 53 meV per atom above its competing phases of other formulas, so it is taken as level with them, which narrows the chemical potentials' range or fixes them.", "No growth is in equilibrium with so unstable a crystal. Its own atoms' chemical potentials are on average 0.05 eV higher than those that are used, and one element's may be many times that, which would shift the formation energies, but not the levels. When neutral it costs about nothing, so it mixes freely with the host."], "on_the_method": {"known_error": "This sort of defect wasn't checked systematically, but donors' levels deeper than 0.1 eV were 0.4 eV from measured ones on average, and anion vacancies' 0.6 eV; formation energies were 0.5 eV off for Schottky and Frenkel pairs, nearly all in halides, and a like calculation of neutral oxygen vacancies was 0.8 eV off."}}, "run_times": {"this_property": ["Our DFT code, r²SCAN single point, 2 runs (12 atoms): 12 s (36 k-points) and 14 s (128 k-points) on 4 vCPUs (AMD EPYC).", "Our DFT code, r²SCAN single point with band energies, 2 runs (12 atoms, 36 k-points): 11 s (bands at 4 k-points) and 29 s (bands at 57 k-points) on 4 vCPUs (AMD EPYC).", "Our DFT code, HSE06 single point (12 atoms, 64 k-points): 79 s on 16 vCPUs (AMD EPYC).", "Our DFT code, r²SCAN single point with band energies (12 atoms, 64 k-points, bands at 4 k-points): 18 s on 4 vCPUs (AMD EPYC).", "Our DFT code, r²SCAN DFPT Γ-point phonons, permittivity and Born charges with their ground state (12 atoms, 96 k-points, 288-point k-mesh for the density and further k-points of its own for the field's response): 2.7 min on 16 vCPUs (AMD EPYC).", "pydefect, finite-size charge corrections, 13 runs: 2 to 3 s each on 4 vCPUs (AMD EPYC), summing to 28 s.", "Its runs, timed or not, include those on the perfect crystal, and any on an element, but not those behind its hull of competing phases."]}}